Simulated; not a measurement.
{"formula": "C13H14Cl2SiZr", "space_group": "P-1", "property": "orbital make-up of the electronic states", "method": {"name": "r²SCAN+rVV10, with Löwdin's projections of the states", "program": "our DFT code", "known_error": "In our tests on 61 crystals, our DFT code and VASP agreed within 0.05 eV on a centre and 1 point on a share nine times in ten, but another choice of orbitals often changes a share by 10 to 60% of itself, and typically moves a centre by 0.1 eV, or by 0.3 for an early metal's d and 0.7 for a metal's p."}, "notes": ["Our DFT code projects the states on free atoms' orbitals, made orthogonal by Löwdin's method, and our own script averages over energy, so counts and shares are approximate.", "A shell's centre is the mean energy of the middle 80% of its filled states, over all its element's atoms, and its marks are the means around their 10% and 90% points. Its count includes its share of the bonds, so a formally empty shell has one too.", "Energies are from the valence-band top, and states are counted down to −12 eV, or −17 for Zr 4d, Si 3p, C 2p and Cl 3p. A shell may have gaps between its marks, so its centre is a mean and needn't be a level. Weight in a distant band can pull a mark far out, and the centre too.", "The shares of the highest filled and the lowest empty state are means over any states that are degenerate with them. Those within 0.3 eV can differ, since a flatter band nearby can outweigh that state.", "The rest of the states lies in shells that aren't named, such as most elements' outer s, or in no orbital, as between the atoms. Most metals' empty p shells aren't projected on, so their neighbours' counts and shares take in part of that weight.", "The remaining notes are on the crystal's structure and ground state.", "In a crystal of molecules, the gap in r²SCAN+rVV10 was typically 35 to 45% narrower than by G₀W₀ in our tests."], "values": {"filled_shells": {"Zr 4d": {"electrons_per_atom": 2.4, "centre_eV": null, "lower_mark_eV": null, "upper_mark_eV": -0.5}, "Si 3p": {"electrons_per_atom": 1.9, "centre_eV": null, "lower_mark_eV": null, "upper_mark_eV": -1.3}, "C 2p": {"electrons_per_atom": 3.2, "centre_eV": null, "lower_mark_eV": null, "upper_mark_eV": -0.8}, "H 1s": {"electrons_per_atom": 0.7, "centre_eV": -5.63, "lower_mark_eV": -9.4, "upper_mark_eV": -2.5}, "Cl 3p": {"electrons_per_atom": 5.5, "centre_eV": -2.17, "lower_mark_eV": -2.9, "upper_mark_eV": -0.9}}, "shares_within_0.3_eV_of_the_valence_band_top_percent": {"C 2p": 73, "Cl 3p": 18, "Zr 4d": 7, "the rest": 1}, "shares_within_0.3_eV_of_the_conduction_band_bottom_percent": {"Zr 4d": 58, "C 2p": 26, "Cl 3p": 11, "H 1s": 1, "the rest": 5}, "shares_of_the_highest_filled_state_percent": {"C 2p": 73, "Cl 3p": 18, "Zr 4d": 8, "the rest": 1}, "shares_of_the_lowest_empty_state_percent": {"Zr 4d": 56, "C 2p": 28, "Cl 3p": 11, "H 1s": 1, "the rest": 5}}, "structure": {"cell": {"a": 7.395, "b": 8.551, "c": 10.683, "alpha": 86.42, "beta": 81.16, "gamma": 88.75}, "sites": [["Zr", "2i", 0.1664, 0.2373, 0.1608], ["Si", "2i", 0.3507, 0.2157, 0.4268], ["C", "2i", 0.0791, 0.5218, 0.2084], ["C", "2i", 0.086, 0.4331, 0.3246], ["C", "2i", 0.1059, 0.9425, 0.2013], ["C", "2i", 0.1069, 0.0116, 0.3187], ["C", "2i", 0.2572, 0.527, 0.1399], ["C", "2i", 0.2702, 0.3845, 0.3298], ["C", "2i", 0.2831, 0.9534, 0.1324], ["C", "2i", 0.2901, 0.2149, 0.6031], ["C", "2i", 0.2875, 0.0631, 0.3243], ["C", "2i", 0.3744, 0.4403, 0.2123], ["C", "2i", 0.3945, 0.0296, 0.2059], ["C", "2i", 0.4164, 0.7569, 0.5319], ["C", "2i", 0.4792, 0.2956, 0.5977], ["H", "2i", 0.0115, 0.1057, 0.831], ["H", "2i", -0.0115, 0.0255, 0.3907], ["H", "2i", 0.0301, 0.5948, 0.6031], ["H", "2i", 0.042, 0.4275, 0.8239], ["H", "2i", 0.1709, 0.2778, 0.6488], ["H", "2i", 0.2931, 0.0972, 0.6492], ["H", "2i", 0.2963, 0.5838, 0.0469], ["H", "2i", 0.3257, 0.9132, 0.0386], ["H", "2i", 0.3239, 0.6722, 0.5872], ["H", "2i", 0.3411, 0.8663, 0.5184], ["H", "2i", 0.4518, 0.7368, 0.321], ["H", "2i", 0.4606, 0.4227, 0.5937], ["H", "2i", 0.4622, 0.9433, 0.822], ["H", "2i", 0.4802, 0.5789, 0.8159], ["Cl", "2i", 0.16, 0.7661, 0.8569], ["Cl", "2i", 0.2962, 0.2593, 0.9367]], "relaxed_in": "r²SCAN+rVV10", "starting_structure": "a measured one from the Crystallography Open Database"}, "ground_state": {"method": "r²SCAN+rVV10", "program": "our DFT code", "energy_above_hull_meV_per_atom": 156, "magnetic_order": "none"}, "notes_on_the_results": {"notes": ["Part of Zr 4d lies far down, among the s bands, which pull its lower mark down to −10.4 eV, and can pull its centre too, which comes out at −2.59 eV, so neither is given as a value.", "Part of Si 3p lies far down, among the s bands, which pull its lower mark down to −12.5 eV, and can pull its centre too, which comes out at −4.26 eV, so neither is given as a value.", "Part of C 2p lies far down, among the s bands, which pull its lower mark down to −9.6 eV, and can pull its centre too, which comes out at −4.37 eV, so neither is given as a value."]}, "run_times": {"this_property": ["Our DFT code, r²SCAN+rVV10 single point with density of states (62 atoms, 36 k-points, 336-point k-mesh for the density of states): 1.8 min on 16 vCPUs (AMD EPYC)."]}}